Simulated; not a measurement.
{"fragment": "Al(CH3)3", "formula": "AlC3H9", "covered_by": "Cl*, 6 in the cell, or 6.6 a nm²", "face": "CoAl(110)", "about": "Part of a network of reactions for the thermal atomic layer deposition of CoAl on itself. The slab was cut from the crystal at rev-vdW-DF2's lattice (a = 2.839 Å), and is 6.2 Å thick, with its lowest 50% of atoms held and Al and Co outermost. It's the face that NiAl and RhAl have lowest in rev-vdW-DF2, and its surface energy is 5% above that of CoAl's own lowest, (210), at the middle of the film's range of chemical potentials. In rev-vdW-DF2's tests of this slab with Cl, CO and an adatom, a finer k-mesh than the energies' moved an energy of adsorption by up to 0.02 eV (0.8%), a wider cell (where the site was the same) by 0.006 eV (0.3%), and more held layers by 0.04 eV (1.9%), where the percentages are of those energies' mean size. The clean slab has no moment in rev-vdW-DF2, but r²SCAN+rVV10 has a magnetic state that is 41 meV an atom lower, which isn't used.", "method": "Plane-wave PAW DFT in our DFT code. rev-vdW-DF2 made the structures and vibrations, from starts that learned potentials proposed, and r²SCAN+rVV10, optB88-vdW and RPBE are single points on those structures. optB88-vdW is close kin to rev-vdW-DF2, so their agreement shows little. RPBE has no dispersion, so it binds large fragments too weakly, to the slab and to each other. A star marks what is adsorbed. Energies are electronic, with no zero-point energy unless they say so. PET-MAD ran with D3 dispersion. The slab is Al32Co32, with its lowest 32 atoms held, in a cell of 0.91 nm² by 25 Å, with a dipole correction. Its k-mesh is 2×2 shifted for structures and 3×3 shifted for energies, which are extrapolated from a Gaussian smearing of 0.2 eV. Each energy had a search for lower electronic states. rev-vdW-DF2's also tested for a magnet, and the other methods have spin only where it found one. In a bond or a structure the slab's atoms are marked (s) and the layer's (l), and z is from the slab's highest atom under the layer alone. Atoms count as bonded within 1.22 times the sum of their covalent radii plus 0.1 Å, and hollows of different stacking aren't told apart. Wavenumbers are with the slab held still, so by the reduced mass the stretch of a bond to one of its atoms is too low, by up to about half where that atom is much the lighter. The layer is held still too, so the stretch of a heavy atom's bond to one of its light atoms can be several times too low. The layer's copies are spectators, and whatever the equation names is added to them. Every structure has that same count, which stay whole on the slab but are arranged anew, and its energy is taken against the layer alone, as its own search arranged it, which needn't be the lowest way. What is added can squeeze the spectators into the rest of a small cell, which can cost more than on a wide face at this coverage. Only a metal atom that is added, bare or in a complex, may bond to spectators, and not if one of its ligands is their like. Any other bond to one counts as another species, and so as another step. Whether such a layer would form, or last at a process's temperature, isn't tested here.", "the_layer_alone_in_rev-vdW-DF2": {"copies_by_their_bonds": {"Cl to 2 Al and 1 Co": 2, "Cl to 1 Al and 2 Co": 2, "Cl to 1 Al and 1 Co": 2}}, "known_errors": ["Against 9 binding energies of H, O and small molecules on Ru, Rh and Ir, derived from measurements, the mean absolute error was 0.33 eV (29% of the mean size) in rev-vdW-DF2, 0.49 (43%) in r²SCAN+rVV10, 0.33 (29%) in optB88-vdW and 0.29 (25%) in RPBE. In rev-vdW-DF2, all of them were too strong. RPBE's error is mostly that of NH₃ and two alkanes, which it binds too weakly or not at all. In rev-vdW-DF2, 7 differences between them of over 0.2 eV (0.61 on average) were 25% off, and 100% had the right sign. So rev-vdW-DF2 missed our pass mark (0.2 eV and 25%, with differences under 50% off and 85% right in sign). Trends between faces are barely tested. No measured case had a halogen, a precursor or a large ligand, or was on Mo or a compound.", "In all 26 whole reactions that were checked against tabulated enthalpies (of metal halides, carbonyls and RuO₄), all four methods put the way from the gaseous precursor to the film too far uphill, by a mean 1.6 to 1.9 eV a molecule (47% to 57% of the mean size). Their spread doesn't show this error, and how it's shared among the steps is unknown.", "That check is of clean faces. Among spectators only two values were checked, water's binding among O on Ru and CO's barrier to burning among O on Rh (with 0.44 of a layer, against the measured 0.5), and the mean absolute error was 0.18 eV (20% of the mean size) in rev-vdW-DF2, 0.33 (37%) in r²SCAN+rVV10, 0.18 (21%) in optB88-vdW and 0.27 (30%) in RPBE. These are too few for a pass.", "A lower arrangement may exist. A fragment that is no step's reactant has seldom had such a start.", "Of 161 random states and tops on covered faces, a search twice as long from another seed found one lower by over 0.1 eV for 29 (18%), by 1.12 eV at most, and only a higher one for 25. It found one for 1 of the 2 that had none.", "In 14 random cases with no spin in the narrower cells, VASP's r²SCAN+rVV10 gave the saddles' heights over their two ends within 0.008 eV of this program's on average (1.0% of their mean size), and 0.04 eV at worst."], "search": "The learned potential PET-MAD relaxed 56 starts, and then 48 changes to the lowest. The starts brought the free molecule down onto the layer or into a hole in it, or took its poses from the clean face, so a lower form may lie behind a barrier. Another learned potential relaxed the lowest again. DFT relaxed 6 of the proposed structures.", "reaction": "Al(CH3)3(g) → Al(CH3)3*", "its_energy_eV": {"covered": {"rev-vdW-DF2": -0.48, "r²SCAN+rVV10": -0.52, "optB88-vdW": -0.62, "RPBE": 0.19, "range": "0.81 eV, 179% of their mean size (0.14 eV without RPBE)", "signs": "differ, but only by RPBE's"}, "clean": {"rev-vdW-DF2": -1.33, "r²SCAN+rVV10": -1.7, "optB88-vdW": -1.21, "RPBE": -0.18}}, "rise_from_the_clean_face_eV": {"rev-vdW-DF2": 0.84, "r²SCAN+rVV10": 1.18, "optB88-vdW": 0.59, "RPBE": 0.37, "range": "0.81 eV, 109% of their mean size (0.59 eV without RPBE)", "signs": "agree"}, "in_rev-vdW-DF2": {"bonded": "it lies clear of the slab; Al to a spectator's Cl", "bonded_on_the_clean_face": "Al to 1 Al and 2 Co; C to 1 Co (×2)", "bonds_to_the_slab_Å": "none, and the nearest contact is 3.61 Å", "own_bonds_Å": {"Al1–C2": 1.97, "Al1–C6": 1.98, "Al1–C10": 1.98}, "bader_charge_e": 0.02, "bader_charges_e": {"Al1": 2.26, "C2": -0.71, "C6": -0.7, "C10": -0.71}, "work_function_eV": {"the_layer_alone": 5.31, "with_it": 5.6}, "wavenumbers_cm-1": "29 33 48 72 88 89 106 114 119 170 172 188 503 550 556 569 618 628 685 723 724 1170 1173 1179 1395 1397 1398 1403 1404 1408 2916 2917 2921 2979 2980 2983 2993 2997 3000", "to_the_nearest_spectators_Å": ["Al1–Cl(l) 2.74", "H13–Cl(l) 2.88", "H13–Cl(l) 3.06"], "structure_Å": "Al1 0.00 0.00 4.45; C2 1.23 1.43 5.01; H3 1.46 1.35 6.09; H4 2.20 1.37 4.49; H5 0.82 2.44 4.85; C6 -1.96 0.28 4.49; H7 -2.35 0.10 5.50; H8 -2.50 -0.41 3.82; H9 -2.24 1.31 4.22; C10 0.69 -1.84 4.25; H11 1.78 -1.91 4.43; H12 0.20 -2.52 4.96; H13 0.50 -2.25 3.24; Cl(l) 0.05 0.96 1.88; Cl(l) -1.87 -2.52 1.64; Cl(l) 3.10 -2.50 1.64"}, "notes": ["Al(CH3)3* is bound differently on the clean face (Al to 1 Al and 2 Co; C to 1 Co (×2)), so the two faces' values are of unlike states."], "doubts": ["Some of these results are doubtful; see the notes after them."], "notes_on_the_results": {"doubts": ["In rev-vdW-DF2 1 of 4 starts of Al(CH3)3* on the clean face didn't stay as they were. The lowest of those became Al(CH3)2* + CH3*, 0.58 eV below the given state, which may be short-lived.", "On PET-MAD 50 of 112 starts of Al(CH3)3* on the clean face broke up, so it may split as it lands. Its state is only the lowest that stayed whole."]}, "run_times": ["a search for a fragment's layers with the learned potential PET-MAD (80 atoms): 1,915 s on 16 vCPUs (AMD EPYC).", "anneals by molecular dynamics, and relaxations with a learned potential, and not DFT (70 atoms): 101 s on one shared H100.", "relaxations with a learned potential, and not DFT, 2 runs (70 to 83 atoms): 1 to 2 s each on one shared H100.", "rev-vdW-DF2 relaxation of a slab in our DFT code, 10 runs (70 to 83 atoms): 36 to 153 s each on 16 vCPUs (AMD EPYC).", "rev-vdW-DF2 single point on a slab in our DFT code, with a search for lower electronic states, 5 runs (70 to 83 atoms): 26 to 1,202 s each on 16 vCPUs (AMD EPYC, Intel Xeon).", "a search for a fragment's poses with the learned potential PET-MAD (77 atoms): 1,484 s on 16 vCPUs (AMD EPYC).", "a search for a fragment's poses among spectators with the learned potential PET-MAD (83 atoms): 933 s on 16 vCPUs (Intel Xeon).", "r²SCAN+rVV10 single point on a slab in our DFT code, with a search for lower electronic states, 3 runs (70 to 83 atoms): 123 to 264 s each on 16 vCPUs (AMD EPYC, Intel Xeon).", "optB88-vdW single point on a slab in our DFT code, with a search for lower electronic states, 3 runs (70 to 83 atoms): 34 to 56 s each on 16 vCPUs (AMD EPYC, Intel Xeon).", "RPBE single point on a slab in our DFT code, with a search for lower electronic states, 3 runs (70 to 83 atoms): 24 to 73 s each on 16 vCPUs (AMD EPYC, Intel Xeon).", "rev-vdW-DF2 force constants of an adsorbate by finite differences in our DFT code, 3 runs (83 atoms): 231 to 312 s each on 16 vCPUs (AMD EPYC).", "rev-vdW-DF2 relaxation with a molecule's height held in our DFT code, with the learned potential PET-MAD choosing the steps, 2 runs (83 atoms): 131 to 204 s each on 16 vCPUs (AMD EPYC, Intel Xeon)."]}